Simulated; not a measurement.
{"series": "NiCp(NO)* → Ni(cyclo[CCHCHCHCH])(NO)* + H* (Cp is cyclopentadienyl, C5H5), on the clean faces of conductors", "what_changes": "the face", "about": "These values are gathered from the members' own records, and the series may have further members that aren't given here. A pair of members is compared in the methods that have both. The methods disagree on it if two put it in opposite orders, each by more than any stated margin, and it's otherwise too close to tell if one is within that margin. Signs are counted likewise. A percentage is null where the mean size is within the margin. Agreement between methods doesn't show that they're right.", "quantities": [{"quantity": "the reaction's energy, in eV", "methods_and_checks": ["Plane-wave PAW DFT. rev-vdW-DF2 made the structures and vibrations, from starts that learned potentials proposed, and r²SCAN+rVV10, optB88-vdW and RPBE are single points on those structures. optB88-vdW is close kin to rev-vdW-DF2, so their agreement shows little, and RPBE has no dispersion, so it binds large fragments too weakly. A star marks what is adsorbed. Each fragment is alone in its cell on a clean face, where a film that grows is crowded and rough. Energies are electronic, with no zero-point energy unless they say so. Against 9 binding energies of H, O and small molecules on Ru, Rh and Ir, derived from measurements, the mean absolute error was 0.33 eV (29% of the mean size) in rev-vdW-DF2, 0.49 (43%) in r²SCAN+rVV10, 0.33 (29%) in optB88-vdW and 0.29 (25%) in RPBE. In rev-vdW-DF2, all of them were too strong. RPBE's error is mostly that of NH₃ and two alkanes, which it binds too weakly or not at all. In rev-vdW-DF2, 7 differences between them of over 0.2 eV (0.61 on average) were 25% off, and 100% had the right sign. So rev-vdW-DF2 missed our pass mark (0.2 eV and 25%, with differences under 50% off and 85% right in sign). Trends between faces are barely tested. No measured case had a halogen, a precursor or a large ligand, or was on Mo or a compound. In all 26 whole reactions that were checked against tabulated enthalpies (of metal halides, carbonyls and RuO₄), all four methods put the way from the gaseous precursor to the film too far uphill, by a mean 1.6 to 1.9 eV a molecule (47% to 57% of the mean size). Their spread doesn't show this error, and how it's shared among the steps is unknown."], "members": [{"member": "Ni(111)", "note": "Ni(cyclo[CCHCHCHCH])(NO)* has a ligand that touches its Ni only by another atom than the usual N, which is 2.48 Å away. Ni(cyclo[CCHCHCHCH])(NO)* has a ring that lies on the slab, and holds its Ni by only one carbon, so it's well on the way to splitting.", "rev-vdW-DF2": -0.58, "r²SCAN+rVV10": -0.47, "optB88-vdW": -0.4, "RPBE": 0.21}, {"member": "NiAl(100)", "note": "NiCp(NO)* has a ring that lies on the slab, and holds its Ni by only one carbon, so it's well on the way to splitting. Ni(cyclo[CCHCHCHCH])(NO)* has a ring that lies on the slab, and holds its Ni by only one carbon, so it's well on the way to splitting.", "rev-vdW-DF2": -0.27, "r²SCAN+rVV10": -0.27, "optB88-vdW": -0.3, "RPBE": -0.3}, {"member": "NiAl(110)", "rev-vdW-DF2": 0.67, "r²SCAN+rVV10": 0.65, "optB88-vdW": 0.72, "RPBE": 0.89}, {"member": "NiSi(010)", "note": "Ni(cyclo[CCHCHCHCH])(NO)* has a ring that lies on the slab, and holds its Ni by only one carbon, so it's well on the way to splitting.", "rev-vdW-DF2": -0.12, "r²SCAN+rVV10": -0.29, "optB88-vdW": -0.07, "RPBE": 0.33}, {"member": "NiSi(111)", "rev-vdW-DF2": -0.09, "r²SCAN+rVV10": -0.23, "optB88-vdW": -0.08, "RPBE": 0.14}, {"member": "NiSi₂(111)", "rev-vdW-DF2": -0.26, "r²SCAN+rVV10": -0.38, "optB88-vdW": -0.27, "RPBE": -0.13}, {"member": "Ni₂Al₃(10-11)", "rev-vdW-DF2": -0.08, "r²SCAN+rVV10": -0.05, "optB88-vdW": -0.11, "RPBE": 0.07}, {"member": "δ-Ni₂Si(100)", "note": "NiCp(NO)* has a ring that lies on the slab, and holds its Ni by only one carbon, so it's well on the way to splitting. Ni(cyclo[CCHCHCHCH])(NO)* has a ring that lies on the slab, and holds its Ni by only one carbon, so it's well on the way to splitting.", "rev-vdW-DF2": 0.84, "r²SCAN+rVV10": 0.9, "optB88-vdW": 0.91, "RPBE": 0.86}]}, {"quantity": "the barrier, as the rise from the reactants to the highest of them, the top and the products, in eV"}]}